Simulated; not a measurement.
{"formula": "Hf6InSn", "space_group": "P4/mmm", "property": "Mössbauer parameters", "of": {"nucleus": "119Sn"}, "method": {"name": "r²SCAN", "program": "dft", "known_error": "In our tests its isomer shifts missed 27 measured ones by 0.12 mm/s on average, and its splittings were typically a quarter off, and too large for tin(II)."}, "notes": ["The parameters are for atoms at rest. Velocities are for the γ ray of 23.87 keV. The splitting has the sign of eQVzz, for the excited level's tabulated quadrupole moment Q of −132 mb (Stone, IAEA, INDC(NDS)-0833, 2021).", "The isomer shift is against CaSnO₃ or SnO₂, from the density at the nucleus by a straight line that is fitted to the measured shifts of 27 sites. How well it ranks similar crystals hasn't been tested.", "Spin–orbit coupling is left out, which can move the gradients at and beside Hf, In and Sn. In our tests it moved some heavy elements' by next to nothing, and Bi's in Bi₂Se₃ by over half."], "structure": {"cell": {"a": 4.414, "c": 8.836}, "sites": [["Hf", "1a", 0, 0, 0], ["Hf", "1b", 0, 0, 0.5], ["Hf", "4i", 0, 0.5, 0.2506], ["In", "1c", 0.5, 0.5, 0], ["Sn", "1d", 0.5, 0.5, 0.5]], "relaxed_in": "r²SCAN", "starting_structure": "a calculated one from the Alexandria database"}, "values": {"sites": {"Sn": {"isomer_shift_mm_per_s": 1.39, "quadrupole_splitting_mm_per_s": 0.05, "Vzz_1e21_V_per_m2": -0.61, "asymmetry": 0, "Vzz_axis": "along c"}}}, "ground_state": {"method": "r²SCAN", "program": "dft", "energy_above_hull_meV_per_atom": 15, "magnetic_order": "none"}, "notes_on_the_results": {"notes": ["By Löwdin's projections, Sn's valence shell holds 1.22 s and 3.11 p electrons, of which the p orbital along the axis of Vzz holds 1.04 electrons, and the two across it 1.04 each on average. These counts move charge from anions to cations, so they compare only between sites with like neighbours, and to about 0.03 electron. In our tests an imbalance of under 0.2 electron followed the gradient poorly. In a few test crystals an s electron was worth about +3.6 mm/s of shift, and a p electron −0.4."]}, "run_times": {"this_property": ["r²SCAN single point with electric field gradients (8 atoms, 2,366 k-points): 21 s on 16 vCPUs (AMD EPYC).", "r²SCAN single point with electric field gradients (8 atoms, 1,000 k-points): 32 s on 4 vCPUs (AMD EPYC).", "r²SCAN single point (8 atoms, 512 k-points): 31 s on 4 vCPUs (AMD EPYC).", "Together these used 9.8 vCPU-minutes."]}}